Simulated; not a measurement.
{"formula": "BaSrHfZrO6", "space_group": "P2_1", "property": "electronic permittivity and Born charges", "method": {"name": "HSE06 perturbation theory, with the ions held, on the structure from r²SCAN", "program": "dft", "known_error": "In our tests of HSE06 on 19 crystals without moments, the electronic permittivity was typically 2% from the measured one, and at worst 35% too low."}, "notes": ["The indices and the reflectance, at normal incidence, hold well below the gap and above the vibrations, and the polarisability is by Clausius and Mossotti's relation. A single permittivity is a mean over directions, and the single index and the reflectance follow from the mean electronic permittivity. The principal indices are listed lowest first, and the birefringence is their spread.", "Tensors have x along a and y in the plane of a and b, and a Born tensor is that of the atom at its site's listed position, with a row for each direction of the field. An element's sites are numbered in the structure's order.", "The structure's stability wasn't tested in HSE06.", "The values leave out spin–orbit coupling.", "The remaining notes are on the crystal's structure and ground state.", "The gap in r²SCAN is typically 20 to 30% too narrow, by our tests."], "caution": "Some of these results are doubtful; see the notes after them.", "structure": {"cell": {"a": 5.881, "b": 5.869, "c": 8.274, "beta": 90.02}, "sites": [["Ba", "2a", 0.2453, 0, 0.0001], ["Sr", "2a", 0.2508, 0.9831, 0.4999], ["Hf", "2a", 0.2495, 0.4947, 0.2545], ["Zr", "2a", 0.2494, 0.4946, 0.7454], ["O", "2a", 0.0105, 0.7582, 0.7702], ["O", "2a", 0.0123, 0.7567, 0.2298], ["O", "2a", 0.186, 0.504, 0.4993], ["O", "2a", 0.293, 0.4949, 0.0012], ["O", "2a", 0.4876, 0.2353, 0.286], ["O", "2a", 0.4898, 0.2335, 0.714]], "relaxed_in": "r²SCAN", "starting_structure": "a calculated one from the Materials Project"}, "values": {"electronic_permittivity": 4.07, "refractive_index": 2.02, "principal_refractive_indices": [2.013, 2.014, 2.025], "birefringence": 0.012, "reflectance_below_the_gap": 0.114, "electronic_polarisability_Å3_per_formula_unit": 17.2, "electronic_permittivity_tensor": [[4.1, 0, 0], [0, 4.06, 0], [0, 0, 4.05]], "born_charges_e": [{"site": "Ba", "mean": 2.67, "tensor": [[2.77, 0.07, -0.01], [0.06, 2.69, 0], [0, 0, 2.56]]}, {"site": "Sr", "mean": 2.55, "tensor": [[2.59, 0.03, -0.01], [0.04, 2.49, 0], [0.01, 0, 2.56]]}, {"site": "Hf", "mean": 5.69, "tensor": [[5.73, -0.07, 0.26], [0.05, 5.65, 0.03], [-0.19, 0.04, 5.69]]}, {"site": "Zr", "mean": 5.72, "tensor": [[5.77, -0.07, -0.25], [0.04, 5.68, -0.03], [0.16, -0.04, 5.72]]}, {"site": "O1", "mean": -2.79, "tensor": [[-3.21, 1.26, -0.01], [1.27, -3.23, -0.03], [0, -0.04, -1.95]]}, {"site": "O2", "mean": -2.79, "tensor": [[-3.22, 1.26, 0.03], [1.27, -3.22, 0.01], [0.03, 0.02, -1.95]]}, {"site": "O3", "mean": -2.77, "tensor": [[-1.92, -0.01, -0.01], [-0.02, -1.76, 0], [-0.02, 0, -4.63]]}, {"site": "O4", "mean": -2.78, "tensor": [[-2.11, 0, -0.01], [-0.01, -1.98, 0], [-0.01, 0, -4.25]]}, {"site": "O5", "mean": -2.75, "tensor": [[-3.2, 1.26, -0.01], [1.28, -3.16, 0], [-0.01, 0.01, -1.88]]}, {"site": "O6", "mean": -2.75, "tensor": [[-3.2, 1.26, 0.02], [1.28, -3.17, -0.02], [0.02, -0.01, -1.88]]}]}, "ground_state": {"method": "r²SCAN", "program": "dft", "energy_above_hull_meV_per_atom": 12, "magnetic_order": "none"}, "notes_on_the_results": {"notes": ["Those differ slightly, which adds to the error of any difference between the runs, and can by itself fail a check.", "The field's first k-mesh was too coarse, so HSE06's response is from a finer one.", "The remaining notes are on the crystal's structure and ground state.", "An estimate puts this formula's other structure higher. It rests on a stored DFT result in the DFT code's r²SCAN+rVV10, shifted by a fit to the scale of the DFT code's r²SCAN. Only the shift depends on a structure that a learned potential relaxed."]}, "run_times": {"this_property": ["HSE06 single point (20 atoms, 8 k-points): 13 s on 16 vCPUs (AMD EPYC).", "HSE06 DFPT permittivity and Born charges with their ground state (20 atoms, 8 k-points): 9.9 min on 16 vCPUs (Intel Xeon).", "r²SCAN DFPT permittivity and Born charges with their ground state (20 atoms, 8 k-points): 56 s on 16 vCPUs (Intel Xeon).", "r²SCAN DFPT permittivity and Born charges with their ground state (20 atoms, 36 k-points, further k-points of its own for the field's response): 27 s on 16 vCPUs (AMD EPYC).", "HSE06 DFPT permittivity and Born charges with their ground state (20 atoms, 32 k-points, further k-points of its own for the field's response): 2.3 min on 32 vCPUs (Intel Xeon).", "Together these used 4.3 vCPU-hours."]}}